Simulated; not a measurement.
{"formula": "SnTe3O8", "space_group": "Ia-3", "property": "point defect", "of": {"defect": "interstitial H"}, "method": {"name": "DD-RSH-CAM supercell at one k-point, with the atoms held where r²SCAN left them after a search in PBEsol, and corrected for its size", "program": "VASP 6.6.1, with our DFT code for the band gap and the permittivities, and pydefect 0.10.1 for the correction", "known_error": "Hydrogen's levels were 0.13 eV from measured ones on average in eight semiconductors, though in wide gaps it came out deep where a shallow state is also seen."}, "notes": ["Charges from +1 to −1 were calculated, in a supercell of 48 atoms whose images lie 9.7 Å apart. There, at one mean-value k-point, away from Γ, VASP relaxed twelve defect structures with PBEsol, and then, with r²SCAN, the best at each charge that the defect held. A relaxation stops, often at its first step in the second functional, once it is predicted to gain under 4 meV more in the first or 8 meV in the second, and that gain is counted. One that runs out of steps may have up to 50 meV left. The size correction (after Kumagai and Oba) uses a static permittivity of 64.", "VASP then ran DD-RSH-CAM on four of the defect's structures and on the perfect cell, with the atoms held. Those are the states that were stable in r²SCAN or might become so, and the hybrid hasn't tested any other charge. The valence-band top is the perfect cell's highest level, moved by r²SCAN's step from its k-point to the true top, and the gap of 5.8 eV is DD-RSH-CAM's by our DFT code. These values leave out spin–orbit coupling, which narrows the ground state's gap by 0.05 eV. DD-RSH-CAM's share of exact exchange falls from 100% at short range to 24% at long range, which is the inverse of the crystal's electronic permittivity, and is half way between at 0.4 Å.", "Only its likeliest places were calculated, so a lower one may have been missed. Only the nearest neighbours are listed, so longer bonds may be left out.", "In our tests on nine oxides of Zn, Cd or main-group metals, DD-RSH-CAM's gap was always wider than the measured one, by 0.7 eV on average. So this gap may be too wide, and levels may lie nearer one edge or both than is given.", "The remaining notes are on the crystal's structure and ground state.", "The gap in r²SCAN is typically 20 to 30% too narrow, by our tests."], "caution": "Some of these results are doubtful; see the notes after them.", "structure": {"cell": {"a": 11.256}, "sites": [["Sn", "8a", 0, 0, 0], ["Te", "24d", 0.2024, 0, 0.25], ["O", "16c", 0.1662, 0.1662, 0.1662], ["O", "48e", 0.0674, 0.1391, 0.5966]], "relaxed_in": "r²SCAN", "starting_structure": "a measured one from the Crystallography Open Database"}, "values": {"host_band_gap_eV": 5.81, "stable_charges": [1, -1], "transition_levels": [{"charges": "+1/-1", "above_valence_band_eV": 4.66, "below_conduction_band_eV": 1.15}]}, "ground_state": {"method": "r²SCAN", "program": "our DFT code", "energy_above_hull_meV_per_atom": 0, "magnetic_order": "none"}, "notes_on_the_results": {"notes": ["As the Fermi level rises through the gap, the defect's charge goes from +1 to −1. (+1/−1) lies 4.66 eV above the valence-band top and 1.15 eV below the conduction-band bottom. It takes more than one electron at once (negative U), and there the charge 0 lies 0.74 eV higher.", "Counting from the valence-band top, the study from r²SCAN's energies, in HSE06's gap of 4.7 eV, has (+1/−1) at 3.81 eV. That puts (+1/−1) 0.84 eV below HSE06's conduction-band bottom.", "At a charge of +1, it has 1 O at 1.01 Å. At a charge of −1, it has 2 Te at 1.92 to 2.17 Å, and one O atom has moved 0.9 Å away from it.", "At a charge of −1, DD-RSH-CAM leaves a force of 0.7 eV/Å, net of any in the perfect cell, on an atom, so that state might gain up to some tenths of an eV by relaxing."]}, "run_times": {"this_property": ["Our DFT code, r²SCAN DFPT permittivity and Born charges with their ground state (48 atoms, 3×3×3 k-mesh, further k-points of its own for the field's response): 49 s on 16 vCPUs (AMD EPYC).", "Our DFT code, RPA@r²SCAN dielectric matrix at one q-point with its ground state (48 atoms, 1 k-point, 2,975 empty bands, 100 eV screening cutoff): 3.3 min on 16 vCPUs (Intel Xeon).", "Our DFT code, DD-RSH-CAM single point (48 atoms, 2×2×2 k-mesh): 4.8 min on 16 vCPUs (Intel Xeon).", "Our DFT code, r²SCAN single point (48 atoms, 3×3×3 k-mesh): 22 s on 4 vCPUs (Intel Xeon).", "Our DFT code, HSE06 single point (48 atoms, 2×2×2 k-mesh): 2.0 min on 16 vCPUs (Intel Xeon).", "Our DFT code, r²SCAN single point with band energies (48 atoms, 3×3×3 k-mesh, bands at 4 k-points): 21 s on 16 vCPUs (AMD EPYC).", "Our DFT code, r²SCAN DFPT Γ-point phonons, permittivity and Born charges with their ground state (48 atoms, 3×3×3 k-mesh, further k-points of its own for the field's response): 3.2 min on 16 vCPUs (AMD EPYC).", "pydefect, finite-size charge corrections, 20 runs: 1 to 3 s each on 4 vCPUs (AMD EPYC), summing to 49 s.", "Its runs, timed or not, include those on the perfect crystal, and the semilocal search for the defect's structures."]}}